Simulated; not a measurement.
{"material": "amorphous Hf₆₄La₃₆ oxide", "nominal_atomic_percent": {"Hf": 22.7, "La": 12.77, "O": 64.54}, "how_its_cells_were_made": "The learned potential PET-MAD-S 1.6 cooled 6 melts of about 100 atoms (starting temperature 4300 to 4500 K) at 96 to 99 K/ps, with its pressure corrected to DFT's, to 45% of their starting temperature, and then to 300 K in a few ps. VASP, in r²SCAN+rVV10 without spin, then relaxed each glass's atoms and volume at 0 K. Springs kept the hot anions from pairing. So fast a quench leaves more disorder than a real glass has, and the composition may really crystallise or unmix.", "cell": "Number 1 of 6. One cell's values scatter about the glass's.", "atoms_in_the_cell": {"Hf": 22, "La": 12, "O": 62}, "structure": {"method": "A learned potential's quench, last relaxed in r²SCAN+rVV10 by our DFT code.", "cubic_cell_side_angstrom": 10.884, "positions_angstrom": {"Hf": [[6.83, 7.04, 2.58], [10.09, 1.46, 9.62], [7.42, 7.24, 6.42], [6.4, 0.92, 2.78], [8.47, 9.56, 4.21], [4.15, 2.51, 5.59], [1.58, 3.53, 4.06], [9.91, 7.8, 1.59], [6.93, 3.89, 4.7], [7.0, 6.15, 10.11], [1.64, 5.72, 1.63], [5.0, 5.24, 7.71], [1.64, 4.88, 7.28], [10.13, 9.38, 6.92], [10.09, 0.26, 1.54], [4.29, 10.35, 9.24], [10.13, 6.42, 9.27], [1.03, 8.75, 4.23], [3.99, 6.32, 4.67], [7.37, 9.42, 0.02], [3.12, 6.59, 9.74], [9.5, 1.85, 4.4]], "La": [[1.22, 1.16, 6.74], [3.89, 8.63, 1.68], [4.65, 4.15, 1.97], [6.6, 2.08, 10.47], [4.24, 9.85, 4.83], [7.03, 0.51, 7.0], [8.54, 3.97, 7.75], [2.57, 1.07, 1.99], [1.24, 9.54, 9.81], [10.02, 5.76, 4.61], [2.91, 2.54, 9.66], [9.05, 4.2, 1.41]], "O": [[4.25, 2.32, 0.61], [8.04, 6.61, 8.24], [3.56, 4.21, 4.44], [2.28, 7.53, 0.43], [7.94, 2.38, 5.81], [5.18, 6.59, 9.27], [0.75, 0.86, 0.12], [3.23, 6.22, 2.76], [10.58, 0.01, 8.24], [6.43, 4.37, 9.04], [4.71, 0.7, 6.32], [6.44, 0.05, 0.96], [8.29, 1.8, 8.67], [6.76, 5.42, 1.08], [2.32, 3.48, 2.17], [9.46, 0.11, 5.54], [1.05, 9.8, 6.02], [9.35, 2.1, 0.52], [0.24, 4.61, 2.82], [8.95, 10.62, 10.67], [3.05, 5.1, 0.29], [8.04, 9.19, 6.67], [0.58, 7.22, 2.88], [2.77, 7.89, 4.9], [5.02, 1.39, 8.98], [3.46, 10.41, 0.13], [1.26, 5.15, 5.31], [0.02, 9.33, 0.83], [4.58, 0.06, 2.86], [6.78, 2.7, 1.83], [5.96, 5.42, 3.73], [10.43, 5.31, 7.48], [5.62, 3.79, 6.39], [0.1, 1.54, 2.94], [2.56, 0.36, 8.55], [8.79, 6.33, 2.58], [2.26, 9.84, 3.13], [6.03, 7.88, 0.77], [8.58, 7.58, 10.67], [3.33, 8.55, 8.99], [3.31, 5.86, 6.63], [1.34, 6.23, 8.9], [2.59, 1.71, 4.52], [8.83, 4.91, 9.99], [8.48, 0.61, 2.97], [10.45, 8.24, 8.5], [10.78, 6.22, 0.44], [10.1, 8.08, 5.33], [8.68, 3.63, 3.73], [8.06, 8.84, 2.14], [7.64, 7.71, 4.45], [6.32, 9.81, 9.22], [7.94, 5.32, 5.83], [0.39, 2.77, 8.69], [3.38, 4.65, 8.72], [0.05, 2.81, 5.38], [2.64, 3.05, 6.92], [5.16, 7.91, 3.57], [10.26, 9.61, 3.18], [5.58, 2.44, 4.08], [5.54, 6.83, 6.34], [6.69, 10.55, 4.54]]}}, "density": {"method": "The volume that VASP's r²SCAN+rVV10 gave after the learned potential's quench.", "known_error": "It was 4% from the measured density (root mean square) in 45 oxide glasses and dense films.", "g_per_cm3": 8.48}, "thermal_conductivity": {"method": "Calculated by the harmonic theory of Allen and Feldman, in r²SCAN+rVV10 without spin, by our plane-wave PAW DFT code. That relaxed the cell's atoms again at its volume, to 0.003 eV/Å, and found its force constants by perturbation theory, at 500 eV and Γ. They were interpolated to 4×4×4 wavevectors, with the long-ranged forces of the Born charges. A mode's diffusivity sums its couplings to the others by the heat flux, and we gave that sum's delta function a Gaussian's standard deviation of 1.1 meV, which is four spacings of the lower half of the modes. The modes have Bose–Einstein statistics, and the structure is frozen at every temperature. Anharmonicity, the long free paths of sound waves, any electrons' heat and a film's interfaces are left out.", "known_error": "It usually reads low, and it failed its check on films. For about 55 bulk oxide glasses at room temperature, it gave a median 0.8 of the measured value, and 0.65 to 1.1 for eight in ten. About a quarter of those were measured as diffusivities, which we multiplied by our own heat capacities. For 19 oxide and nitride films the median was 0.8 too, but that range was 0.5 to 1.6, and it predicted the changes between one laboratory's films no better than assuming none. In–Zn and In–Ga–Zn oxides read 0.45 to 0.75, and no oxide of Hf or Zr could be checked. Other temperatures are nearly unchecked, and the cold values can be much lower still, as Si₃N₄'s was at 100 K.", "at_300_k_w_per_m_k": 0.799, "along_x_y_and_z_at_300_k_w_per_m_k": [0.868, 0.763, 0.766], "by_temperature_w_per_m_k": {"100 K": 0.41, "150 K": 0.561, "200 K": 0.671, "250 K": 0.747, "300 K": 0.799, "400 K": 0.863, "500 K": 0.897, "600 K": 0.917}}, "dielectric_response": {"method": "Perturbation theory in r²SCAN+rVV10 by our DFT code, on a shifted 2×2×2 mesh, with the ions' part from the harmonic modes at Γ. One soft mode can dominate that part in a cell.", "known_error": "These weren't themselves checked against measurements. In 356 oxide cells both constants were a median 2% above those of a method in VASP, whose static constant erred by about 25% against measured oxides. That one was 1.6 to 1.8 times too high for five of nine films with much La or Zr, and only 0.4 to 0.6 of the four highest measured constants, those of Nb₂O₅, SrTa₂O₆, LaLuO₃ and a bismuth borate.", "electronic_dielectric_constant": 4.42, "static_dielectric_constant": 22.7, "mean_born_charges_e": {"Hf": 4.96, "La": 4.21, "O": -2.58}}, "run_times": ["r²SCAN+rVV10 relaxation, perturbation theory with a field and Allen–Feldman sums in our DFT code (96 atoms): 697 s on 16 vCPUs (AMD EPYC)."]}